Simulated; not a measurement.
{"formula": "SnTe3O8", "space_group": "Ia-3", "property": "electric field gradients and quadrupole couplings", "method": {"name": "r²SCAN", "program": "dft", "known_error": "In our tests on 74 crystals, 83 quadrupole couplings of various elements lay typically 10% from the measured ones, and within 25% four times in five, though small ones can be far off."}, "notes": ["The gradients are for atoms at rest. Vzz is the tensor's principal value of largest size. A coupling is the size of eQVzz/h, for the isotope's tabulated quadrupole moment Q (Stone, IAEA, INDC(NDS)-0833, 2021). A site's number counts its element's sites in the structure's order.", "Spin–orbit coupling is left out, which can move the gradients at and beside Sn and Te. In our tests it moved some heavy elements' by next to nothing, and Bi's in Bi₂Se₃ by over half.", "The remaining notes are on the crystal's structure and ground state.", "The gap in r²SCAN is typically 20 to 30% too narrow, by our tests."], "values": {"sites": {"Sn": {"Vzz_1e21_V_per_m2": -0.194, "asymmetry": 0.0}, "Te": {"Vzz_1e21_V_per_m2": -51.3, "asymmetry": 0.51}, "O1": {"Vzz_1e21_V_per_m2": -9.86, "asymmetry": 0.0, "Vzz_axis": "along ⟨111⟩", "isotope": "17O", "quadrupole_coupling_size_MHz": 6.11, "highest_NQR_line_MHz": 1.83}, "O2": {"Vzz_1e21_V_per_m2": 12.1, "asymmetry": 0.21, "Vzz_axis": "at 12° to its shortest bond (to Te)", "isotope": "17O", "quadrupole_coupling_size_MHz": 7.5, "highest_NQR_line_MHz": 2.23}}}, "structure": {"cell": {"a": 11.256}, "sites": [["Sn", "8a", 0, 0, 0], ["Te", "24d", 0.2024, 0, 0.25], ["O", "16c", 0.1662, 0.1662, 0.1662], ["O", "48e", 0.0674, 0.1391, 0.5966]], "relaxed_in": "r²SCAN", "starting_structure": "a measured one from the Crystallography Open Database"}, "ground_state": {"method": "r²SCAN", "program": "dft", "energy_above_hull_meV_per_atom": 0, "magnetic_order": "none"}, "notes_on_the_results": {"notes": ["By Löwdin's projections, O1's p orbital along the axis of Vzz holds 1.87 electrons, and the two across it 1.58 each on average; O2's p orbital along the axis of Vzz holds 1.46 electrons, and the two across it 1.81 each on average. These counts move charge from anions to cations, so they compare only between sites with like neighbours, and to about 0.03 electron. In our tests such counts followed large changes of a gradient, but not always those of about 10%."]}, "run_times": {"this_property": ["r²SCAN single point with electric field gradients (48 atoms, 4×4×4 k-mesh): 13 s on 16 vCPUs (AMD EPYC).", "r²SCAN single point (48 atoms, 4×4×4 k-mesh): 19 s on 16 vCPUs (AMD EPYC).", "Together these used 8.5 vCPU-minutes."]}}